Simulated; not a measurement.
{"formula": "PtIn6Ga2O8", "space_group": "Fm-3m", "property": "spin–orbit splittings at the band edges", "method": {"name": "r²SCAN with spin–orbit coupling", "program": "dft", "known_error": "In our tests on 11 semiconductors with no atom heavier than tellurium, r²SCAN's split-off energies were typically 5% under the measured ones (in Carrier and Wei, arXiv:cond-mat/0403409), while its gaps are usually too narrow, and its spin splittings have had only one test against measurement (Sakano et al., arXiv:1205.3005)."}, "notes": ["The bands, and so the gap, were made self-consistent with spin–orbit coupling, with no atom moved.", "The crystal has an inversion, which with time reversal keeps every level twofold, so no band's spins are split.", "The remaining notes are on the crystal's structure and ground state.", "The gap of an oxide of Zn, Cd, In or tetravalent Sn in r²SCAN is often half the real one.", "With spin–orbit coupling a gap in r²SCAN is usually too narrow, so it needn't be nearer the real one than the gap without."], "structure": {"cell": {"a": 10.029}, "sites": [["Pt", "4a", 0, 0, 0], ["In", "24e", 0.2536, 0, 0], ["Ga", "8c", 0.25, 0.25, 0.25], ["O", "32f", 0.3587, 0.3587, 0.3587]], "relaxed_in": "r²SCAN", "starting_structure": "a calculated one from the Materials Project"}, "values": {"r²SCAN_gap_without_the_coupling_eV": 0.99, "r²SCAN_gap_with_the_coupling_eV": 0.88, "valence_top_at": "L", "conduction_bottom_at": "Γ", "valence_spin_splitting_meV": 0, "valence_spin_splitting_coefficient_α_eV_Å": 0, "conduction_spin_splitting_meV": 0, "conduction_spin_splitting_coefficient_α_eV_Å": 0}, "ground_state": {"method": "r²SCAN", "program": "dft", "energy_above_hull_meV_per_atom": 0, "magnetic_order": "none"}, "notes_on_the_results": {"notes": ["Without the coupling, neither edge is a threefold level that lies clear of the other bands, so no split-off energy is given."]}, "run_times": {"this_property": ["r²SCAN+SOC single point with band energies (17 atoms, 4×4×4 k-mesh, with a search for the band edges): 71 s on 16 vCPUs (AMD EPYC)."]}}